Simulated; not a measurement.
{"formula": "YNi", "space_group": "Pnma", "property": "relaxed structure and ground state", "method": {"name": "HSEsol", "program": "dft", "in_general": "The crystal is relaxed with density functional theory in a plane-wave PAW code, using HSEsol, a hybrid of PBEsol with a quarter of exact exchange at short range, with spin. DFT starts from a learned potential's guess (PET-MAD or PET-OMat) where that lies near the starting structure, and from the starting structure too where the guess goes far. A few collinear magnetic orders are tried wherever a moment survives, and the relaxation keeps the starting symmetry unless such an order lowers it. All this is at 0 K, for perfectly ordered crystals, without zero-point energy, spin–orbit coupling, a Hubbard U or long-range dispersion forces. Here r²SCAN relaxes each crystal first and searches its magnetic orders. HSEsol then relaxes it again on a coarser k-mesh, and its energy is corrected to the usual mesh by the change that r²SCAN shows between the two. In HSE06, where we tested it, that leaves an error of about 2 meV per atom in an insulator, and up to 20 in a metal. Where both functionals give a crystal no moments and a gap of over 0.15 eV, and r²SCAN shows that the coarser mesh displaces its structure, that is corrected in the same way.", "caveats": ["Elemental Ni's magnetic order and energy are in doubt, since its d orbitals have several states. In our tests in HSE06, a ferromagnet of lower symmetry lay 0.05 eV per atom below the cubic one that was compared.", "HSEsol keeps HSE06's screening length, which HSE06's authors chose partly by its agreement with 13 solids' measured band gaps."]}, "notes": ["HSEsol began from r²SCAN's result, and ran on a coarser k-mesh. Its energy is corrected to the usual mesh by the change that r²SCAN shows between the two, which in a metal leaves it uncertain by 5 to 20 meV per atom.", "Elemental Ni's magnetic order and energy are in doubt, since its d orbitals have several states. In our tests in HSE06, a ferromagnet of lower symmetry lay 0.05 eV per atom below the cubic one that was compared."], "values": {"volume_Å3_per_atom": 19.27, "density_g_per_cm3": 6.36, "formation_energy_eV_per_atom": -0.416, "band_gap_eV": 0.0, "magnetic_order": "none"}, "structure": {"cell": {"a": 6.835, "b": 4.27, "c": 5.282}, "sites": [["Y", "4c", 0.1818, 0.25, 0.1353], ["Ni", "4c", 0.0365, 0.25, 0.6291]], "relaxed_in": "HSEsol", "starting_structure": "a measured one from the Crystallography Open Database", "before_relaxation": {"space_group": "Pnma", "cell": {"a": 7.156, "b": 4.124, "c": 5.515}, "sites": [["Y", "4c", 0.1798, 0.25, 0.1325], ["Ni", "4c", 0.0357, 0.25, 0.6233]]}}, "measured": ["Measured at an unlisted temperature: a = 7.156 Å, b = 4.124 Å and c = 5.515 Å (Klepp and Parthé, Acta Crystallographica B 36, 3093, 1980; COD 2106095). The relaxed volume is 5.3% smaller. In the measured cell, the relaxed fractional coordinates put every atom within 0.04 Å of its measured place. One Ni atom's 2 nearest Ni in the measured crystal lie at a mean of 2.52 Å, and in the relaxed one the same atoms lie at a mean of 2.58 Å. Either the calculation or the measurement may be at fault, since published coordinates are often much less sure than the cell."], "notes_on_the_results": {"notes": ["Relaxed YNi: space group Pnma, 8 atoms in the primitive cell, 19.27 Å³ per atom, 6.36 g/cm³", "Neighbours: Y has 7 Ni at 2.79 to 2.89 Å and 8 Y (4 at 3.52, 2 at 3.57 and 2 at 3.63 Å). Ni has 2 Ni at 2.58 Å and 7 Y at 2.79 to 2.89 Å.", "Formation energy: −0.416 eV per atom, from hcp Y (space group P6_3/mmc, ferromagnetic in the lowest state that our search found in HSEsol, unlike the real metal) and ferromagnetic fcc Ni (space group Fm-3m).", "Magnetism: no moments. No lower state with moments came from a search in r²SCAN, or from a start with high spins in HSEsol.", "r²SCAN had relaxed the crystal to 20.09 Å³ per atom.", "Band gap (HSEsol): none, so it is a metal."]}, "run_times": {"this_calculation": ["r²SCAN single point, 12 runs (8 atoms): from 6 s (90 k-points) to 27 s (200 k-points, spin-polarised, light settings) on 4 vCPUs (Intel Xeon), summing to 3.1 min.", "r²SCAN single point, 2 runs (16 atoms, 5×5×5 k-mesh, spin-polarised, light settings): 18 to 30 s each on 16 vCPUs.", "r²SCAN relaxation (8 atoms, 240 k-points, 5 steps): 7 s on 16 vCPUs (AMD EPYC).", "HSEsol single point, 3 runs (8 atoms, 90 k-points): from 39 s to 3.7 min (spin-polarised) on 16 vCPUs (AMD EPYC), summing to 7.8 min.", "HSEsol relaxation (8 atoms, 90 k-points, 8 steps): 3.8 min on 16 vCPUs (AMD EPYC).", "Together these used 3.6 vCPU-hours."]}}